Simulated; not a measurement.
{"formula": "Pd2Bi2Te", "space_group": "Cmc2_1", "property": "relaxed structure and formation energy", "method": {"name": "r²SCAN", "program": "dft", "known_error": "On compounds other than oxides and halides in our tests, it missed measured formation enthalpies by 0.06 eV per atom and volumes by 1.6% on average. Its competing phases and elements may have used any of our builds. Put on one zero, their energies agreed within 0.13 meV per atom in nine of ten, but about one magnetic run in fifty ended in another state."}, "notes": ["A learned potential took the relaxation's first steps, and DFT finished it. No distortion of lower symmetry was looked for, except any that an order of spins or orbitals brings, so the crystal may be unstable against one.", "The hull is built from a list of measured and predicted phases of these elements, in the same method. Most of those were relaxed by a learned potential and then loosely by DFT, which in a few left the potential's cell as it was.", "In our tests the cohesive energies of 22 transition metals missed by 0.4 eV per atom on average, and a compound carries its elements' errors in proportion.", "Without spin–orbit coupling, which lowers free atoms of Tl, Pb, Bi and Po, the cohesive energy is too high.", "The states at the Fermi level are averaged over about 0.1 eV.", "A label such as Pd1 counts that element's sites, in the structure's order.", "The formation energy is relative to fcc Pd (ferromagnetic in r²SCAN, unlike the real metal; the moments lower that metal by about 10 meV per Pd atom), rhombohedral Bi and trigonal Te.", "Our list of phases has no other structure of this formula, so none was compared."], "structure": {"cell": {"a": 4.283, "b": 20.166, "c": 5.521}, "sites": [["Pd", "4a", 0, 0.1284, 0], ["Pd", "4a", 0, 0.3264, 0.1899], ["Bi", "4a", 0, 0.2716, 0.7041], ["Bi", "4a", 0, 0.4589, 0.4839], ["Te", "4a", 0, 0.107, 0.4916]], "relaxed_in": "r²SCAN", "before_relaxation": {"source": "a calculated one from the Alexandria database", "space_group": "Cmc2_1", "cell": {"a": 4.356, "b": 19.845, "c": 5.584}, "sites": [["Pd", "4a", 0, 0.1324, 0], ["Pd", "4a", 0, 0.3291, 0.1846], ["Bi", "4a", 0, 0.2727, 0.7047], ["Bi", "4a", 0, 0.458, 0.4818], ["Te", "4a", 0, 0.1055, 0.4852]]}}, "values": {"formation_energy_eV_per_atom": -0.24, "energy_above_hull_meV_per_atom": 88, "cohesive_energy_eV_per_atom": 3.25, "band_gap_eV": 0.0, "states_at_fermi_level_per_eV_per_atom": 0.39, "unenhanced_sommerfeld_coefficient_mJ_per_K2_per_mol_of_atoms": 0.92, "density_g_per_cm3": 10.57, "volume_Å3_per_atom": 23.84, "magnetic_order": "none", "formation_energy_with_spin_orbit_eV_per_atom": -0.206, "band_gap_with_spin_orbit_eV": 0.0, "states_at_fermi_level_with_spin_orbit_per_eV_per_atom": 0.4, "dimensions_of_bonding": 3, "is_polar": true, "nearest_neighbours_Å": {"Pd–Te": 2.75, "Pd–Bi": 2.77}, "neighbours": {"Pd1": "2 Te at 2.75 and 2.84 Å, 5 Bi (2 at 2.77, 2 at 3.15 and 1 at 3.32 Å) and 2 Pd at 2.89 Å", "Pd2": "2 Te at 2.75 Å, 2 Pd at 2.89 Å and 5 Bi at 2.90 to 3.13 Å", "Bi1": "7 Pd at 2.90 to 3.32 Å, 3 Te (1 at 3.52 and 2 at 3.62 Å) and 4 Bi at 3.60 Å", "Bi2": "3 Pd (2 at 2.77 and 1 at 3.13 Å, the nearest two 101° apart), 2 Bi at 3.22 Å and 6 Te (2 at 3.67, 2 at 3.71 and 2 at 3.77 Å)", "Te": "4 Pd (3 at 2.75 and 1 at 2.84 Å) and 9 Bi at 3.52 to 3.77 Å"}, "lowest_mixture_of_other_formulas": [{"formula": "BiPdTe", "space_group": "P2_13", "share_of_atoms": 0.6, "formation_energy_eV_per_atom": -0.348, "structure_is_from": "the Materials Project"}, {"formula": "PdBi", "space_group": "P6_3/mmc", "share_of_atoms": 0.4, "formation_energy_eV_per_atom": -0.298, "structure_is_from": "the Materials Project"}], "energy_above_that_mixture_meV_per_atom": 88}, "notes_on_the_results": {"notes": ["The values with spin–orbit coupling rest on a further run, with no atom moved. All the others leave it out. In our tests on four compounds of Pb, formation energies lay 0.12 eV per atom below measured enthalpies on average without the coupling, and 0.03 below with it. The coupling's change in the states at the Fermi level is only rough, above all near a band's edge, since its tetrahedra aren't corrected for the bands' curvature.", "Through its 3 Te, Bi1 shares edges with 3 Bi, and corners with 18 Bi (Bi–Te–Bi 61 to 155°). Through its 6 Te, Bi2 shares faces with 4 Bi, edges with 9 Bi, and corners with 16 Bi (Bi–Te–Bi 95 to 155°). That count leaves out Pd.", "No lower state came from starting with parallel spins."]}, "run_times": {"relaxation_and_ground_state": ["The learned potential PET-MAD, first guess at the structure, which DFT may not use (10 atoms): 11 s on 4 vCPUs (AMD EPYC).", "r²SCAN single point, 5 runs (10 atoms): from 13 s (40 k-points, spin-polarised) to 40 s (400 k-points) on 4 vCPUs, summing to 2.2 min.", "r²SCAN relaxation (10 atoms, 160 k-points, 6 steps): 23 s on 16 vCPUs (Intel Xeon).", "r²SCAN single point with band energies (10 atoms, 216 k-points, bands at 190 k-points): 28 s on 16 vCPUs (Intel Xeon).", "r²SCAN single point with density of states (10 atoms, 100 k-points, 800-point k-mesh for the density of states): 21 s on 16 vCPUs (AMD EPYC).", "r²SCAN+SOC single point with density of states (10 atoms, 100 k-points, 800-point k-mesh for the density of states): 68 s on 16 vCPUs (Intel Xeon).", "Together these used 47 vCPU-minutes."]}}